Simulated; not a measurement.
{"formula": "RuGe", "space_group": "P2_13", "property": "point defect", "of": {"defect": "Ge vacancy"}, "method": {"name": "r²SCAN supercell at one k-point, searched from several starting structures in PBEsol, corrected for its size, and set against HSE06's band edges", "program": "VASP 6.6.1, with our DFT code for the band edges and the permittivity, our DFT code for the search for higher spins, and pydefect 0.10.1 for the correction", "known_error": "This sort of defect wasn't checked systematically, but donors' levels deeper than 0.1 eV were 0.4 eV from measured ones on average, and anion vacancies' 0.6 eV; formation energies were 0.5 eV off for Schottky and Frenkel pairs, nearly all in halides, and a like calculation of neutral oxygen vacancies was 0.8 eV off."}, "notes": ["The remaining notes are on the crystal's structure and ground state.", "In an intermetallic compound, boride, carbide or silicide of a transition metal, the gap in r²SCAN can be too wide as well as too narrow."], "caution": "Some of these results are doubtful; see the notes after them.", "values": {"host_band_gap_eV": 0.61, "stable_charges": [0, -1, -2], "transition_levels": [{"charges": "0/-1", "above_valence_band_eV": 0.25, "below_conduction_band_eV": 0.36}, {"charges": "-1/-2", "above_valence_band_eV": 0.33, "below_conduction_band_eV": 0.28}], "formation_energy_with_fermi_level_at_valence_band_top_eV": {"0": 1.81, "-1": 2.06, "-2": 2.39}, "formation_energy_with_fermi_level_in_mid_gap_eV": 1.75, "growth_for_these_energies": {"favours_the_defect": "most", "chemical_potentials_from_elements_at_0_K_eV": {"Ge": -0.54}, "in_equilibrium_with": ["the phases into which the crystal would decompose, in its place", "elemental Ru"]}, "unpaired_electrons": {"0": 0, "-1": 1, "-2": null}}, "structure": {"cell": {"a": 4.854}, "sites": [["Ru", "4a", 0.3727, 0.3727, 0.3727], ["Ge", "4a", 0.6639, 0.6639, 0.6639]], "relaxed_in": "r²SCAN", "starting_structure": "a calculated one from the Materials Project"}, "ground_state": {"method": "r²SCAN", "program": "our DFT code", "energy_above_hull_meV_per_atom": 7, "magnetic_order": "none"}, "notes_on_the_results": {"notes": ["Charges from +2 to −2 were calculated, in a supercell of 64 atoms whose images lie 9.7 Å apart. There, at one mean-value k-point, away from Γ, VASP relaxed ten defect structures with PBEsol, and then, with r²SCAN, the best at each charge that the defect held. A relaxation stops, often at its first step in the second functional, once it is predicted to gain under 4 meV more in the first or 8 meV in the second, and that gain is counted. One that runs out of steps may have up to 50 meV left. The size correction (after Kumagai and Oba) uses a static permittivity of 54, from our DFT code's perturbation theory with r²SCAN. That functional gives this crystal a direct gap of only 0.29 eV, so the permittivity is a rough one, from a coarse k-mesh that avoids the points of high symmetry.", "Aligned by the mean electrostatic potential, HSE06's valence-band top lies 0.24 eV below r²SCAN's, and its conduction-band bottom 0.19 eV above r²SCAN's, whose gap is 0.19 eV with the supercell's settings. Unless it is said below, a deep level stays put while those edges move, so its depth changes by that edge's shift.", "At a charge of 0, its 7 nearest Ru (at first 2.45 to 2.80 Å away) move by under 0.05 Å on average. At a charge of −1, with one unpaired electron and 68% of the atoms' spin on three Ru, its 7 nearest Ru (at first 2.45 to 2.80 Å away) move by under 0.05 Å on average. At a charge of −2, with two unpaired electrons and 69% of the atoms' spin on three Ru, its 7 nearest Ru (at first 2.45 to 2.80 Å away) move by under 0.05 Å on average.", "These energies put the crystal 7 meV per atom above its competing phases of other formulas, which is within the functional's error, so it is taken as level with them, which narrows the chemical potentials' range or fixes them.", "Where a closed shell's last filled and first empty orbitals lay close in energy and were at least partly localised, our DFT code relaxed it in r²SCAN both without spin and as a triplet. For the charge of −2, where they lay 0.09 eV apart, the triplet was then relaxed in VASP too, and there it lies 0.09 eV lower than the closed shell, and so takes its place. So the spin at −2 is unsure in r²SCAN. No state with opposed spins and no net moment was sought.", "At a charge of −2 the defect can capture a hole from the valence-band top, which frees 0.33 eV. Its luminescence isn't settled, since with the atoms held the charge of −1 didn't stay on the defect, so these numbers are only for information. The atoms then move, and give 0.02 eV to phonons, so the emission peaks at 0.31 eV. They relax too little within the cell for the phonons' energy to be told from noise, but by a classical estimate the band is 0.07 eV wide at half its height at 300 K. As it came, that energy is 27 meV, for a Huang–Rhys factor of 0.6, which is only for information. The two states' parabolas cross 1.5 eV up, which is the classical barrier to capture without light. Any error in HSE06's gap passes into these energies. With so little relaxation the barrier can't be told from noise either. In our tests in GaN, this method's emission peaks were 0.15 to 0.9 eV too low.", "That near the conduction-band bottom, and at so high a charge, (−1/−2) may not lie in the gap at all, given the error of the correction for the cell's size.", "The charge −1 is stable by only 0.04 eV, which is within this method's error, so it may not be stable at all. Each charge's spin was chosen in PBEsol, unless a triplet was run as above, and at a k-point that splits degenerate levels, so a higher one may be the true one.", "The remaining notes are on the crystal's structure and ground state.", "Learned potentials relaxed some other structures of this formula and put them higher, and DFT didn't calculate them, so one may still be lower."]}, "run_times": {"this_property": ["Our DFT code, r²SCAN single point (8 atoms, 5×5×5 k-mesh): 4 s on 4 vCPUs (AMD EPYC 9R45).", "Our DFT code, HSE06 single point with band energies, 4 runs (8 atoms, 128 k-points): from 33 s (bands at 2 k-points) to 2.5 min (bands at 15 k-points) on 16 vCPUs (AMD EPYC), summing to 7.3 min.", "Our DFT code, r²SCAN single point with band energies (8 atoms, 250 k-points, bands at 4 k-points): 8 s on 4 vCPUs (AMD EPYC).", "Our DFT code, r²SCAN DFPT permittivity and Born charges with their ground state (8 atoms, 5×5×5 k-mesh): 4.9 min on 4 vCPUs (AMD EPYC).", "Our DFT code, r²SCAN DFPT Γ-point phonons with their ground state (8 atoms, 5×5×5 k-mesh): 17 min on 4 vCPUs (AMD EPYC).", "pydefect, finite-size charge corrections, 14 runs: 2 to 4 s each on 4 vCPUs, summing to 40 s.", "Our DFT code, r²SCAN relaxation of a supercell's atoms, to compare its spins, 2 runs (63 atoms, 1 k-point): 47 s (2 steps) and 2.7 min (spin-polarised, 3 steps) on 4 vCPUs (Intel Xeon).", "Its runs, timed or not, include those on the perfect crystal, and any on an element, but not those behind its hull of competing phases."]}}